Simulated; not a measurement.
{"formula": "CrSn(PO4)2", "space_group": "P2_1/m", "property": "altermagnetism and spin splitting", "method": {"name": "r²SCAN+U (U = 1 eV on Cr)", "program": "dft", "known_error": "Its classing of a given order agreed with a second analysis for all 137 antiferromagnets in our tests, so it is as sure as the calculated order and structure."}, "notes": ["These values belong to the calculated collinear order, which may well not be the real one, and another order would have others.", "The values leave out spin–orbit coupling.", "The remaining notes are on the crystal's structure and ground state.", "In our tests on oxides, the gap in r²SCAN with a U missed measured ones by 0.5 eV on average, and was about as often too wide as too narrow.", "r²SCAN+U can choose the wrong magnetic order, or give one to a crystal that really has none."], "structure": {"cell": {"a": 4.934, "b": 6.034, "c": 9.96, "beta": 91.54}, "sites": [["Cr", "2e", 0.0912, 0.25, 0.2181], ["Sn", "2e", 0.4387, 0.25, 0.7174], ["P", "2e", 0.6085, 0.25, 0.4087], ["P", "2e", 0.8823, 0.25, 0.904], ["O", "2e", 0.1834, 0.25, 0.8701], ["O", "2e", 0.3051, 0.25, 0.3895], ["O", "2e", 0.6856, 0.25, 0.5597], ["O", "2e", 0.8532, 0.25, 0.053], ["O", "4f", 0.2741, 0.5554, 0.1687], ["O", "4f", 0.2556, 0.5457, 0.6591]], "relaxed_in": "r²SCAN+U (U = 1 eV on Cr)", "starting_structure": "a calculated one from the Materials Project"}, "values": {"is_altermagnet": false, "largest_spin_moment_within_a_sphere_μB": 3.09}, "ground_state": {"method": "r²SCAN+U", "program": "dft", "energy_above_hull_meV_per_atom": 95, "magnetic_order": "antiferromagnetic"}, "notes_on_the_results": {"notes": ["In the calculated order, spins are opposed in all of the Cr–Cr pairs at 4.93 Å and in half at 5.35 Å. The real crystal's pattern can be another.", "It isn't an altermagnet, since a translation takes one spin's atoms to the other's, which makes the two spins' bands the same at every k-point. None of the orders that were searched is one."]}}